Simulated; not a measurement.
{"compound": "Mg(C14H29N2Si)2", "formula": "C28H58MgN4Si2", "g_per_mol": 531.3, "ligands_with_charges_guessed_from_their_bond_lengths": {"C14H29N2Si": "C[Si](C)(CN1CCCCC1)[N-]C1CCCCC1, bound by 2 N"}, "crystal": "The start is a measured structure (at 173 K, Colquhoun et al., 2011, doi:10.1021/om200587n; COD 4065148). As it's used here, it's in P2/c and is made of molecules, with 4 C28H58MgN4Si2 in a primitive cell.", "method": "Plane-wave PAW DFT in VASP 6.6.1, at 520 eV, without spin–orbit coupling. rev-vdW-DF2 relaxed the crystal, with its cell and in its starting symmetry unless a mode at Γ proved clearly unstable, and the free molecule. r²SCAN-D4, r²SCAN+rVV10 and, in all but the dearest crystals, PBE0-D4 are single points on those structures. The compound is taken to stay this crystal and to evaporate whole: melting, other crystal forms, the loss of a ligand and decomposition weren't calculated, so a value doesn't show that it can be sublimed. Each molecule is in a cube that keeps it over 9 Å from its images, with a dipole correction. The crystal's k-mesh is 2×1×1 for its energies, in a primitive cell of 10.1×15.4×20.1 Å, and repeats over at least 10.5 Å for its relaxation. PBE0's exact exchange is cut off at 7 Å in both phases. No larger or smaller molecule was tried in the vapour. Its vibrations weren't calculated, so it has no vapour pressure, and the crystal's stability is untested.", "known_errors": ["In a check against measurements, rev-vdW-DF2 met our marks for enthalpies and temperatures, but missed our mark for changes between like compounds. They're mostly halides, carbonyls, cyclopentadienyls and β-diketonates, with no amide or alkoxide. Some vibrations, single points and gases' shapes were redone after its first scores.", "On 69 measured crystals the enthalpy's mean error was 13% in rev-vdW-DF2, 13% in r²SCAN-D4, 19% in r²SCAN+rVV10 and 11% in PBE0-D4, with biases of +8%, +3%, +17% and +3%. Part of that is the measurements', as two of one compound differ by 13% on average, in the 39 that have several. In rev-vdW-DF2 the change between 92 like pairs was off by 14 kJ/mol (81% of its mean size), with the right sign in 40 of the 53 changes of 10 kJ/mol or more.", "On 29, the kelvins at which a measured pressure is reached were off by 8%, 12%, 8% and 12%, in that order of methods, and the pressures by a mean 1.0, 1.6, 1.0 and 1.7 powers of ten. For the 16 metal-organics, hypothetical packings included, log10 of the calculated pressure over the measured one averaged +1.2, +1.9, +0.1 and +2.4, and 9 M(acac)3's entropies of sublimation were 12 to 20% too high, which r²SCAN+rVV10's high enthalpies offset.", "Hypothetical packings were off by 24% in 25 enthalpies and 15% in 6 temperatures, in rev-vdW-DF2. The worst temperature, ZrBr4's, was off by -44%.", "A second DFT program, our DFT code, repeated 44 early crystals' static energies on the same structures. It differed by a mean 1.5% in r²SCAN+rVV10, but was always lower in rev-vdW-DF2: by 4 to 7% for compounds with carbon, and by up to 18% for halides.", "In small crystals, 680 eV (six tested) or finer grids (five) moved the static energies by 0.6% at most. Another 3 Å on the least vacuum and the mesh's least repeat (eleven) moved them by up to 0.3%, or 2% in SbI3. A larger cell for the vibrations moved six crystals' entropies by up to 1.6%, and their lowest optical modes by up to 7%, but in 39 whose first cell had forces of over 0.04 eV/Å it moved the entropy by up to 6%, and in 17 of those a low mode by 10 to 58%. ", "For a random 30 early molecules of over 35 atoms, a longer search of the gas's shapes, from another seed, gained at most 0.6 kJ/mol (0.3% of the static energy). "], "spin": {"net_unpaired_electrons": "0", "about": "No other spin of the crystal's own molecule was calculated."}, "sublimation": [{"change": "Mg(C14H29N2Si)2, crystal → Mg(C14H29N2Si)2, gas", "static_energy_kJ_per_mol": {"rev-vdW-DF2": 176.4, "r²SCAN-D4": 151.5, "r²SCAN+rVV10": 178.5, "PBE0-D4": 143.3, "range": "35.2 kJ/mol, 22% of their mean size"}, "enthalpy_at_298_K_kJ_per_mol_guessed_as_2RT_less": {"rev-vdW-DF2": 171.4, "r²SCAN-D4": 146.6, "r²SCAN+rVV10": 173.6, "PBE0-D4": 138.3, "range": "35.3 kJ/mol, 22% of their mean size"}}], "parts_of_the_first_static_energy_kJ_per_mol": {"parting_the_rigid_molecules_in_rev-vdW-DF2": 182.7, "their_relaxing_in_the_gas_in_rev-vdW-DF2": -6.3, "the_D4_term_of_r²SCAN-D4": 111.7, "the_D4_term_of_PBE0-D4": 170.5}, "in_rev-vdW-DF2": {"mean_bonds_Å": {"measured": {"Mg–N": 2.117}, "relaxed_crystal": {"Mg–N": 2.117}, "gas": {"Mg–N": 2.123}}, "crystal": {"density_g_per_cm3": 1.151, "short_contacts_between_molecules_Å": {"H···H": 2.01, "C···H": 2.93, "C···C": 3.73}, "space_group": "P2/c", "hall_symbol": "-P 2yc", "cell_Å_and_degrees": [15.383, 10.099, 22.771, 90.0, 119.921, 90.0], "fractional_sites": "Si 0.9172 0.7902 0.8486; Si 0.5639 0.3535 0.6414; Mg 0.0000 0.7852 0.7500; Mg 0.5000 0.3580 0.7500; N 0.9912 0.7011 0.8272; N 0.8671 0.9131 0.7207; N 0.4996 0.4442 0.6702; N 0.6283 0.2274 0.7711; C 0.0332 0.3040 0.9119; C 0.1121 0.4097 0.9523; C 0.9945 0.3203 0.8359; C 0.7304 0.9335 0.5724; C 0.0700 0.5491 0.9282; C 0.9524 0.4597 0.8120; C 0.7485 0.8029 0.6107; C 0.8235 0.0208 0.6099; C 0.0300 0.5685 0.8519; C 0.7764 0.8281 0.6840; C 0.8514 0.0399 0.6836; C 0.7987 0.7087 0.8379; C 0.9728 0.8676 0.9358; C 0.8841 0.9413 0.7899; C 0.4570 0.8405 0.5852; C 0.3742 0.7380 0.5467; C 0.5008 0.8245 0.6617; C 0.7730 0.2026 0.9178; C 0.4129 0.5966 0.5697; C 0.5406 0.6840 0.6841; C 0.7517 0.3347 0.8804; C 0.6806 0.1138 0.8821; C 0.4600 0.5772 0.6467; C 0.7195 0.3122 0.8060; C 0.6469 0.0990 0.8072; C 0.6784 0.4292 0.6430; C 0.4905 0.2787 0.5535; C 0.6049 0.2018 0.7002; H 0.9695 0.3151 0.9213; H 0.0637 0.2037 0.9293; H 0.1780 0.3949 0.9456; H 0.1397 0.3988 0.0071; H 0.9370 0.2449 0.8064; H 0.0573 0.3036 0.8259; H 0.7130 0.9161 0.5199; H 0.6644 0.9846 0.5694; H 0.1275 0.6250 0.9567; H 0.0078 0.5667 0.9388; H 0.9256 0.4721 0.7574; H 0.8866 0.4753 0.8187; H 0.6813 0.7393 0.5868; H 0.8101 0.7483 0.6097; H 0.8112 0.1190 0.5858; H 0.8865 0.9738 0.6076; H 0.0953 0.5495 0.8442; H 0.7128 0.8772 0.6857; H 0.7917 0.7341 0.7121; H 0.9203 0.0993 0.7113; H 0.7907 0.0960 0.6857; H 0.7552 0.6550 0.7897; H 0.7485 0.7834 0.8410; H 0.8178 0.6374 0.8794; H 0.9897 0.7923 0.9750; H 0.0424 0.9234 0.9508; H 0.9184 0.9372 0.9372; H 0.8179 0.9943 0.7857; H 0.9472 0.0122 0.8142; H 0.4282 0.9418 0.5686; H 0.5175 0.8259 0.5729; H 0.3109 0.7577 0.5557; H 0.3439 0.7476 0.4915; H 0.4415 0.8446 0.6747; H 0.5610 0.8976 0.6897; H 0.8377 0.1536 0.9182; H 0.7941 0.2177 0.9712; H 0.4710 0.5746 0.5557; H 0.3522 0.5234 0.5427; H 0.6030 0.6652 0.6741; H 0.5717 0.6717 0.7392; H 0.6914 0.3875 0.8838; H 0.8186 0.3991 0.9033; H 0.6191 0.1567 0.8877; H 0.6959 0.0141 0.9051; H 0.3989 0.5971 0.6585; H 0.7024 0.4071 0.7784; H 0.7812 0.2640 0.8018; H 0.7054 0.0444 0.8019; H 0.5777 0.0397 0.7809; H 0.6559 0.5045 0.6027; H 0.7204 0.3520 0.6329; H 0.7310 0.4766 0.6916; H 0.4145 0.2493 0.5416; H 0.5285 0.1898 0.5485; H 0.4825 0.3497 0.5143; H 0.5433 0.1285 0.6782; H 0.6701 0.1522 0.7010"}, "gas": {"Mg(C14H29N2Si)2": {"search": "The learned potential OrbMol-v2 relaxed 24 shaken starts, with any groups turned, and no other isomer tried. DFT relaxed the shape that it has in the crystal's start, and the potential's lowest. They ended within 0.3 kJ/mol.", "ligand_atoms_at_bonding_distance": "Mg has 4 N", "dipole_D": 3.86, "structure_Å": "Si -1.786 1.826 1.873; Si 1.684 -2.535 -0.874; Mg -0.055 -0.383 0.539; N -1.368 1.129 0.379; N 1.406 -0.862 -0.754; N 0.520 0.238 2.610; N -0.839 -2.478 0.544; C -2.777 3.634 -2.915; C 3.474 1.256 -3.971; C -3.664 2.487 -2.419; C -1.295 3.253 -2.839; C 4.173 1.090 -2.618; C 1.966 1.453 -3.788; C 3.443 -0.097 2.960; C -3.801 -2.416 0.580; C -3.263 2.048 -1.006; C -0.911 2.806 -1.425; C 3.548 -0.050 -1.807; C 1.356 0.312 -2.966; C 2.847 0.920 1.986; C 2.456 -1.250 3.150; C -2.986 -1.900 -0.606; C -2.962 -2.303 1.854; C -1.782 1.635 -0.928; C 2.037 0.155 -1.592; C 1.465 1.377 2.443; C 1.090 -0.729 3.581; C -1.641 -2.612 -0.704; C -1.623 -3.012 1.686; C -1.375 3.661 2.136; C -3.576 1.666 2.483; C 1.419 -3.356 -2.564; C 3.354 -3.224 -0.289; C -0.781 0.756 3.122; C 0.426 -3.254 0.396; H -2.955 4.526 -2.285; H -3.052 3.914 -3.946; H 3.650 0.350 -4.582; H 3.909 2.103 -4.528; H -3.562 1.626 -3.107; H -4.727 2.784 -2.442; H -0.662 4.098 -3.162; H -1.098 2.427 -3.549; H 4.084 2.033 -2.045; H 5.253 0.912 -2.762; H 1.464 1.533 -4.768; H 1.787 2.413 -3.266; H 4.408 -0.473 2.584; H 3.641 0.385 3.936; H -4.739 -1.847 0.683; H -4.081 -3.474 0.414; H -3.900 1.215 -0.659; H -3.433 2.889 -0.304; H 0.150 2.508 -1.379; H -1.032 3.653 -0.722; H 4.050 -0.158 -0.829; H 3.701 -1.005 -2.348; H 0.274 0.470 -2.814; H 1.461 -0.641 -3.519; H 3.496 1.805 1.886; H 2.758 0.455 0.989; H 2.819 -1.969 3.903; H 2.354 -1.797 2.198; H -3.530 -2.040 -1.556; H -2.810 -0.818 -0.478; H -3.489 -2.735 2.721; H -2.786 -1.237 2.076; H -1.654 0.819 -1.681; H 1.934 1.145 -1.086; H 1.539 1.918 3.414; H 1.022 2.070 1.710; H 0.368 -1.554 3.698; H 1.174 -0.229 4.572; H -1.792 -3.696 -0.910; H -1.041 -2.198 -1.529; H -1.004 -2.914 2.593; H -1.790 -4.100 1.523; H -1.520 3.945 3.192; H -2.048 4.295 1.535; H -0.343 3.918 1.853; H -3.636 1.862 3.568; H -4.236 2.394 1.984; H -3.991 0.663 2.299; H 1.448 -4.456 -2.473; H 2.223 -3.068 -3.262; H 0.462 -3.079 -3.034; H 3.287 -4.313 -0.117; H 3.693 -2.756 0.649; H 4.141 -3.063 -1.043; H -0.611 1.311 4.071; H -1.398 -0.120 3.394; H 0.183 -4.314 0.157; H 0.914 -3.275 1.387"}}}, "run_times": ["r²SCAN single point on a molecule, to choose its spin, in VASP (93 atoms): 56 s on 32 vCPUs (AMD EPYC).", "rev-vdW-DF2 relaxation of a crystal and its cell in VASP (372 atoms): 2,062 s on 32 vCPUs (AMD EPYC).", "single points on a crystal, up to r²SCAN+rVV10, in VASP (372 atoms): 1,466 s on 32 vCPUs (AMD EPYC).", "single points on a crystal, up to PBE0, in VASP (372 atoms): 4,664 s on 32 vCPUs (AMD EPYC).", "rev-vdW-DF2 single point on a molecule in its crystal's shape, in VASP, 2 runs (93 atoms): 183 to 233 s each on 32 vCPUs (AMD EPYC).", "a search of a molecule's shapes, with the learned potential OrbMol-v2 (93 atoms): 276 s on 8 vCPUs (AMD EPYC).", "rev-vdW-DF2 relaxation of a molecule in VASP, 2 runs (93 atoms): 562 to 716 s each on 32 vCPUs (AMD EPYC, Intel Xeon).", "single points on a molecule, up to r²SCAN+rVV10, in VASP (93 atoms): 521 s on 32 vCPUs (AMD EPYC).", "single points on a molecule, up to PBE0, in VASP (93 atoms): 1,363 s on 32 vCPUs (Intel Xeon)."]}